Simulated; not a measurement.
{"formula": "InTiS2", "space_group": "P3m1", "property": "orbital make-up of the electronic states", "method": {"name": "r²SCAN+rVV10, with Löwdin's projections of the states", "program": "our DFT code", "known_error": "In our tests on 61 crystals, our DFT code and VASP agreed within 0.05 eV on a centre and 1 point on a share nine times in ten, but another choice of orbitals often changes a share by 10 to 60% of itself, and typically moves a centre by 0.1 eV, or by 0.3 for an early metal's d and 0.7 for a metal's p."}, "notes": ["Our DFT code projects the states on free atoms' orbitals, made orthogonal by Löwdin's method, and our own script averages over energy, so counts and shares are approximate.", "A shell's centre is the mean energy of the middle 80% of its filled states, over all its element's atoms, and its marks are the means around their 10% and 90% points. Its count includes its share of the bonds, so a formally empty shell has one too.", "Energies are from the Fermi level, and states are counted down to −17 eV. A shell may have gaps between its marks, so its centre is a mean and needn't be a level. Weight in a distant band can pull a mark far out, and the centre too.", "Densities of states are of both spins, and are converged to about 5%, except beside narrow peaks and in dips. Those at the Fermi level are averaged over about 0.1 eV, so beside a steep edge they take in its tail.", "The rest of the states lies in shells that aren't named, such as most elements' outer s, or in no orbital, as between the atoms. Most metals' empty p shells aren't projected on, so their neighbours' counts and shares take in part of that weight.", "These states are calculated without spin–orbit coupling, which would split In 5p."], "caution": "The crystal's structure or ground state is in some doubt; see the notes after the results.", "values": {"filled_shells": {"In 5s": {"electrons_per_atom": 1.4, "centre_eV": -4.41, "lower_mark_eV": -7.4, "upper_mark_eV": -1.4}, "In 5p": {"electrons_per_atom": 1.5, "centre_eV": null, "lower_mark_eV": null, "upper_mark_eV": -0.4}, "Ti 3d": {"electrons_per_atom": 2.7, "centre_eV": -3.54, "lower_mark_eV": null, "upper_mark_eV": -0.5}, "S 3p": {"electrons_per_atom": 4.6, "centre_eV": -3.92, "lower_mark_eV": -5.8, "upper_mark_eV": -2.1}}, "states_at_the_fermi_level_per_eV_per_atom": 0.52, "mean_states_per_eV_per_atom_in_ranges_from_the_fermi_level": {"−1.5 to 0 eV": 0.21, "−0.3 to 0 eV": 0.4, "0 to 0.3 eV": 0.65, "0 to 1.5 eV": 0.78}, "shares_at_the_fermi_level_percent": {"Ti 3d": 57, "In 5p": 22, "S 3p": 10, "In 5s": 6, "the rest": 5}, "states_at_the_fermi_level_per_eV_per_atom_of_its_element": {"In 5s": 0.12, "In 5p": 0.45, "Ti 3d": 1.19, "S 3p": 0.11}}, "structure": {"cell": {"a": 3.371, "c": 8.443}, "sites": [["In", "1a", 0, 0, 0], ["Ti", "1b", "1/3", "2/3", 0.498], ["S", "1a", 0, 0, 0.6689], ["S", "1c", "2/3", "1/3", 0.3277]], "relaxed_in": "r²SCAN+rVV10", "starting_structure": "a calculated one from the Alexandria database"}, "ground_state": {"method": "r²SCAN+rVV10", "program": "our DFT code", "energy_above_hull_meV_per_atom": 35, "magnetic_order": "none"}, "notes_on_the_results": {"notes": ["Part of In 5p lies far down, among the s bands, which pull its lower mark down to −10.5 eV, and can pull its centre too, which comes out at −3.76 eV, so neither is given as a value.", "Part of Ti 3d lies far down, among the s bands, which pull its lower mark down to −8.5 eV, so that isn't given as a value.", "Within 1.5 eV of the Fermi level the density of states, per eV and atom and averaged over about 0.1 eV, is highest (1.34) at +1.40 eV. Within 1.5 eV of the Fermi level it is lowest (0.13) at −0.70 eV.", "The remaining notes are on the crystal's structure and ground state.", "Another structure of this formula, one from Alexandria in space group R-3m, lies 14 meV per atom below the crystal."]}, "run_times": {"this_property": ["Our DFT code, r²SCAN+rVV10 single point with density of states (4 atoms, 720 k-points, 3,872-point k-mesh for the density of states): 12 s on 16 vCPUs (AMD EPYC)."]}}